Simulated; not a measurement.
{"formula": "Ta2PtS6", "space_group": "C2/m", "property": "electric field gradients and quadrupole couplings", "method": {"name": "r²SCAN+rVV10", "program": "dft", "known_error": "In our tests on 74 crystals, 83 quadrupole couplings of various elements lay typically 10% from the measured ones, and within 25% four times in five, though small ones can be far off."}, "notes": ["The gradients are for atoms at rest. Vzz is the tensor's principal value of largest size. A coupling is the size of eQVzz/h, for the isotope's tabulated quadrupole moment Q (Stone, IAEA, INDC(NDS)-0833, 2021). A site's number counts its element's sites in the structure's order.", "Spin–orbit coupling is left out, which can move the gradients at and beside Pt and Ta. In our tests it moved some heavy elements' by next to nothing, and Bi's in Bi₂Se₃ by over half."], "caution": "Some of these results are doubtful; see the notes after them.", "values": {"sites": {"Pt": {"Vzz_1e21_V_per_m2": null}, "Ta": {"Vzz_1e21_V_per_m2": -14.3, "asymmetry": 0.6, "isotope": "181Ta", "quadrupole_coupling_size_MHz": 1098, "highest_NQR_line_MHz": 226}, "S1": {"Vzz_1e21_V_per_m2": 7.89, "asymmetry": 0.6, "Vzz_axis": "at 24° to its shortest bond (to Pt)", "isotope": "33S", "quadrupole_coupling_size_MHz": 13.2, "highest_NQR_line_MHz": 7.01}, "S2": {"Vzz_1e21_V_per_m2": 6.8, "asymmetry": 0.2, "Vzz_axis": "at 18° to its shortest bond (to Pt)", "isotope": "33S", "quadrupole_coupling_size_MHz": 11.4, "highest_NQR_line_MHz": 5.74}, "S3": {"Vzz_1e21_V_per_m2": 1.58, "asymmetry": 0.91, "Vzz_axis": "at 48° to its shortest bond (to Ta)", "isotope": "33S", "quadrupole_coupling_size_MHz": 2.65, "highest_NQR_line_MHz": 1.5}}}, "structure": {"cell": {"a": 11.933, "b": 3.276, "c": 9.978, "beta": 115.95}, "sites": [["Pt", "2a", 0, 0, 0], ["Ta", "4i", 0.3164, 0, 0.7067], ["S", "4i", 0.0119, 0, 0.2405], ["S", "4i", 0.2169, 0, 0.1275], ["S", "4i", 0.339, 0, 0.4586]], "relaxed_in": "r²SCAN+rVV10", "starting_structure": "a calculated one from the Open Quantum Materials Database"}, "ground_state": {"method": "r²SCAN+rVV10", "program": "dft", "energy_above_hull_meV_per_atom": 0, "magnetic_order": "none"}, "notes_on_the_results": {"notes": ["In 10²¹ V/m², Vzz comes out as +12.8 (asymmetry 0.23) at Pt. That isn't given as a value, since it's what is left of large parts that cancel, on which our codes have disagreed.", "By Löwdin's projections, S1's p orbital along the axis of Vzz holds 1.37 electrons, and the two across it 1.53 each on average; S2's p orbital along the axis of Vzz holds 1.40 electrons, and the two across it 1.52 each on average; S3's p orbital along the axis of Vzz holds 1.46 electrons, and the two across it 1.51 each on average. These counts move charge from anions to cations, so they compare only between sites with like neighbours, and to about 0.03 electron. In our tests an imbalance of under 0.2 electron followed the gradient poorly.", "At Ta, a coarser mesh of k-points may change the gradient by up to a quarter, or by 0.04 × 10²¹ V/m² where it is small.", "Where the asymmetry is near 1, Vzz's sign and axis say little."]}, "run_times": {"this_property": ["r²SCAN+rVV10 single point with electric field gradients, 2 runs (9 atoms): 17 s (1,200 k-points) and 32 s (2,541 k-points) on 16 vCPUs (AMD EPYC).", "r²SCAN+rVV10 single point (9 atoms, 525 k-points): 12 s on 16 vCPUs (AMD EPYC).", "Together these used 16 vCPU-minutes."]}}